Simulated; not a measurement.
{"formula": "RbRaUO4", "space_group": "I4mm", "property": "magnetic ground state among collinear orders", "method": {"name": "r²SCAN+U (U = 1 eV on uranium)", "program": "dft", "known_error": "On oxides and halides of Ce and uranium we have tested it on only two measured magnets, which are too few to give its error."}, "notes": ["The moments are spins alone, and a site's is that within a sphere whose radius is about 0.4 of its atom's shortest bond.", "A label such as O1 counts that element's sites, in the structure's order.", "The values with spin–orbit coupling rest on a further run, with no atom moved and the spins started along c. All the others leave it out. A small change in an actinide's spin doesn't show that the coupling matters little.", "Nearly all the compounds of Ra from which the hull is built are copies of like elements' compounds, so a missing competing phase is likelier than usual.", "The moments on uranium are the spins alone, without the orbital moment, which opposes the spin and is usually as large or larger. The real moments on uranium, and their order, may be quite different, or they may vanish.", "In our tests on UO₂, CeO₂ and CeF₃, the gap in r²SCAN+U was about 1 to 3 eV too narrow (against the measured gaps in Chen and Kaltsoyannis, J. Phys. Chem. C 126, 11426, 2022; Lukens et al., Chemical Science, 2023; and Itoh et al., Journal of Luminescence, 2009).", "With spin–orbit coupling a gap in r²SCAN+U is usually too narrow, so it needn't be nearer the real one than the gap without."], "caution": "Some of these results are doubtful; see the notes after them.", "values": {"magnetic_order": "antiferromagnetic", "kind_of_order_is_decided_in_this_method": true, "net_moment_μB_per_formula_unit": 0.0, "site_moments_μB": {"U": [0.87, -0.87], "O1": [0.04, -0.04], "O2": [0.04, -0.04]}, "with_spin_orbit": {"sizes_of_spin_moments_μB": {"U": 0.81}}, "without_it_on_the_same_k_points": {"sizes_of_spin_moments_μB": {"U": 0.87}}, "list_of_orders": [{"order": "the ground state's order (spins opposed in all of the U–U pairs at 4.43 Å and half at 7.57 Å)", "energy_meV_per_magnetic_atom": -5.2}, {"order": "spins opposed in half of the U–U pairs at 4.43 Å and half at 7.57 Å", "energy_meV_per_magnetic_atom": -2.6}, {"order": "parallel spins", "energy_meV_per_magnetic_atom": 0}, {"order": "spins opposed in none of the U–U pairs at 4.43 Å and all at 7.57 Å", "energy_meV_per_magnetic_atom": 0.0}]}, "structure": {"cell": {"a": 4.426, "c": 13.788}, "sites": [["Rb", "2a", 0, 0, 0], ["Ra", "2a", 0, 0, 0.299], ["U", "2a", 0, 0, 0.6454], ["O", "2a", 0, 0, 0.4975], ["O", "2a", 0, 0, 0.796], ["O", "4b", 0, 0.5, 0.1566]], "relaxed_in": "r²SCAN+U (U = 1 eV on uranium)", "starting_structure": "a guess, made by putting other elements into a known structure and scaling its cell"}, "ground_state": {"method": "r²SCAN+U", "program": "dft", "energy_above_hull_meV_per_atom": 0}, "notes_on_the_results": {"notes": ["By their coarse meshes of k-points, the list's energies can be several meV off.", "Spins are opposed in all of the U–U pairs at 4.43 Å and in none at 6.26 Å. The spins form alternating (110) layers, 3.1 Å apart. The pairs that O bridges at over 140° are U–O–U at 4.43 Å (172°), all opposed.", "This is the lowest state found from five collinear starts. The list's distances and energies, per U, are from rougher runs with fewer k-points, on the structure relaxed from parallel spins. With the full k-points, and relaxed only where that promised a gain, this state lies 5.2 meV per U below parallel spins. Relaxing this order promised next to no gain, so its structure is the one to which the parallel start relaxed. The list leaves out the state without moments, which lies at +863.", "The electrons with a U may settle in several states, and this is the lowest that a search found in this cell."]}}